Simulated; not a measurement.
{"formula": "Sc2Mg5Zr", "space_group": "I4/mmm", "property": "magnetic ground state among collinear orders", "method": {"name": "r²SCAN", "program": "dft", "known_error": "On metals with no moment on V to Ni or in an f shell in our tests, it told rightly whether a magnet has a net moment or is an antiferromagnet in 4 of 7, gave moments to 7 of 18 that have no magnetic order, and made weak magnets' moments several times too large. Its competing phases and elements may have used any of our builds. Put on one zero, their energies agreed within 0.13 meV per atom in nine of ten, but about one magnetic run in fifty ended in another state."}, "notes": ["The moments are spins alone, and a site's is that within a sphere whose radius is about 0.4 of its atom's shortest bond.", "The polarisation is averaged over about 0.1 eV.", "r²SCAN can give a metal moments that are too large, or that the real one lacks, and can choose the wrong order."], "caution": "Some of these results are doubtful; see the notes after them.", "values": {"magnetic_order": "ferromagnetic", "kind_of_order_is_decided_in_this_method": true, "net_moment_μB_per_formula_unit": 1.0, "magnetisation_T": 0.064, "site_moments_μB": {"Sc": 0.33, "Zr": -0.08}, "spin_polarisation_at_fermi_level_percent": 22, "list_of_orders": [{"order": "parallel spins", "energy_meV_per_magnetic_atom": 0}, {"order": "spins opposed in 1/4 of the Sc–Sc pairs at 3.52 Å and none at 7.26 Å (0.2 μB on Zr)", "energy_meV_per_magnetic_atom": 12.7}, {"order": "spins opposed in none of the Sc–Sc pairs at 3.52 Å and all at 7.26 Å", "energy_meV_per_magnetic_atom": 15.3}, {"order": "spins opposed in half of the Sc–Sc pairs at 3.52 Å and none at 7.26 Å (0.2 μB on Sc and 0.3 μB on Zr)", "energy_meV_per_magnetic_atom": 27}]}, "structure": {"cell": {"a": 4.98, "c": 14.526}, "sites": [["Sc", "4e", 0, 0, 0.2499], ["Mg", "2a", 0, 0, 0], ["Mg", "8g", 0, 0.5, 0.123], ["Zr", "2b", 0, 0, 0.5]], "relaxed_in": "r²SCAN", "starting_structure": "a calculated one from the Alexandria database"}, "ground_state": {"method": "r²SCAN", "program": "dft", "energy_above_hull_meV_per_atom": 59}, "notes_on_the_results": {"notes": ["By their coarse meshes of k-points, the list's energies can be several meV off.", "This is the lowest state found from ten collinear starts. The list's distances and energies, per Sc, are from rougher runs with fewer k-points, on the structure relaxed from parallel spins. With the full k-points, and relaxed only where that promised a gain, the best other state of short period (spins opposed in none of the pairs at 3.52 Å and all at 7.26 Å) lies 15.4 meV per Sc higher. An order that turns over less often, as with two layers up and two down, or unevenly, as with one spin in four, lies closer to parallel spins, at +12.0 meV per Sc with the full k-points, but isn't counted as the best other state. The list leaves out further states, from +27 up."]}}